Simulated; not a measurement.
{"formula": "Mg2PtCu", "space_group": "P4/mmm", "property": "plasma frequency and Fermi velocity", "method": {"name": "r²SCAN", "program": "The DFT code and BoltzTraP2 26.3.1", "known_error": "In our tests on 28 metals, its plasma frequencies missed the measured ones by 13% in the median and were mostly too high, most of all in the magnets Fe and FeSn, at 1.7 and 2.6 times the measured."}, "notes": ["BoltzTraP2 interpolated the bands from 1344 irreducible k-points. The sums over the Fermi surface are at 300 K, without spin–orbit coupling. The plasma frequency is Drude's, unscreened. All electrons are taken to have one mean free path λ, which isn't calculated. Correlations that make electrons heavier are left out."], "structure": {"cell": {"a": 4.51, "c": 3.018}, "sites": [["Mg", "2e", 0, 0.5, 0.5], ["Pt", "1a", 0, 0, 0], ["Cu", "1c", 0.5, 0.5, 0]], "relaxed_in": "r²SCAN", "starting_structure": "a calculated one from the Alexandria database"}, "values": {"plasma_frequency_eV": 7.05, "rms_fermi_velocity_1e5_m_per_s": 9.3, "resistivity_times_mean_free_path_1e-16_ohm_m2": 10.0, "lowest_plasma_frequency_eV": 5.33, "highest_plasma_frequency_eV": 7.76, "resistivity_times_mean_free_path_along_best_axis_1e-16_ohm_m2": 8.82, "resistivity_times_mean_free_path_along_worst_axis_1e-16_ohm_m2": 13.9}, "ground_state": {"method": "r²SCAN", "program": "dft", "energy_above_hull_meV_per_atom": 62, "magnetic_order": "none"}, "notes_on_the_results": {"notes": ["The plasma frequency is 7.76 eV in the ab plane and 5.33 along c, with a root mean square of 7.05. On their own k-mesh, these sums have 0.34 states per eV and atom at the Fermi level.", "The resistivity times λ is 8.82 × 10⁻¹⁶ Ω m² in the ab plane and 13.9 along c, with a harmonic mean of 10.0.", "The remaining notes are on the crystal's structure and ground state.", "The crystal's relaxation began in space group Pmm2 with 4 atoms in the primitive cell, and ended within 0.03 Å of the higher symmetry of space group P4/mmm.", "Another structure of this formula, one built by analogy with a form of Mg₂PtAg, in space group Fm-3m, lies 34 meV per atom below the crystal."]}, "run_times": {"this_property": ["r²SCAN single point with band energies, 4 runs (4 atoms, 648 k-points): from 18 s (bands at 205 k-points) to 28 s (bands at 320 k-points) on 4 vCPUs (Intel Xeon), summing to 98 s.", "r²SCAN single point with band energies (4 atoms, 648 k-points, bands at 1,344 k-points): 7 s on 16 vCPUs (AMD EPYC).", "BoltzTraP2, band interpolation and Boltzmann transport, 3 runs (4 atoms, 3 bands): from 8 s (540 irreducible k-points) to 11 s (1,344 irreducible k-points) on 4 vCPUs (AMD EPYC), summing to 29 s.", "Together these used 10 vCPU-minutes."]}}